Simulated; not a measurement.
{"formula": "Ca4PtCu", "space_group": "C2/c", "property": "optical response and colour of a metal", "method": {"name": "r²SCAN", "program": "dft", "known_error": "In our tests on 21 metals, its reflectance near 633 nm missed the measured one by 4 percentage points in the median, but by 19 to 28 in copper, TiN and AuAl₂, and in an earlier test by 38 in VN."}, "notes": ["The spectrum is that of independent particles, without local fields or spin–orbit coupling. The free electrons' damping isn't calculated, but taken as 0.1 eV. The transitions between bands are smeared by 0.1 eV, and their lifetimes, which would smooth peaks and dips, are left out.", "A reflectance is a flat surface's at normal incidence, and the colour is that of its mirror reflection in daylight. They and ε are means over polarisations. The film is free-standing and has that mean ε, and the sunlight is AM1.5G. The sphere is far smaller than the wavelength, and a value for a range is a mean over photon energy.", "The lowest plasmon is taken as the first energy at which ε₁ rises through zero with an ε₂ under 2, or under 5 if that zero is sharp. The strongest peak of energy loss can lie far higher. Over 8 eV ε₁ often grazes zero, so the plasmon can be many eV wide, and another zero could have counted. Its energy hasn't been tested against measurement."], "values": {"unscreened_plasma_energy_of_free_electrons_eV": 3.02, "least_unscreened_plasma_energy_over_polarisations_eV": 2.56, "polarisation_of_plasmon_and_onset": "in the direction in which the crystal conducts best", "lowest_plasmon_eV": 9.28, "interband_onset_eV": null, "reflectance_percent": {"450 nm": 49, "550 nm": 69, "633 nm": 71, "650 nm": 71}, "permittivity_at_633_nm": {"ε1": -10, "ε2": 8.0}, "interband_ε2": {"0.5 eV": 80, "0.75 eV": 55, "1 eV": 34, "1.25 eV": 21, "1.5 eV": 15, "2 eV": 7.3, "3 eV": 3.4, "5 eV": 3.6}, "plasmonic_quality_−ε1/ε2_at_633_nm": 1.3, "colour_CIELAB": {"L*": 86, "a*": -5, "b*": 16, "C*": 17}, "sunlight_absorbed_by_an_opaque_piece_percent": 32, "daylight_through_a_10_nm_film_percent": 52, "width_of_hyperbolic_range_eV": 0.0, "absorption_of_a_small_sphere_in_water_um2_per_um3": {"400 to 700 nm": 50, "700 to 1350 nm": 5.4}, "mean_interband_ε2_from_800_to_2500_nm": 38}, "structure": {"cell": {"a": 9.34, "b": 13.512, "c": 6.665, "beta": 124.77}, "sites": [["Ca", "8f", 0.1233, 0.1749, 0.0939], ["Ca", "8f", 0.2017, 0.4403, 0.2637], ["Pt", "4e", 0, 0.0033, 0.25], ["Cu", "4e", 0, 0.636, 0.25]], "relaxed_in": "r²SCAN", "starting_structure": "a guess, made by putting other elements into a known structure and scaling its cell"}, "ground_state": {"method": "r²SCAN", "program": "dft", "energy_above_hull_meV_per_atom": 73, "magnetic_order": "none"}, "notes_on_the_results": {"notes": ["The free electrons' plasma energy is 3.02 eV (3.6 nearly perpendicular to the ab plane, 2.8 at 8° from a and 2.6 along b). The plasmon is given for light polarised in the direction in which the crystal conducts best. That polarisation's ε₁ first rises through zero at 3.86 eV, but with an ε₂ of 3.9 that is too damped to count as a plasmon. With such a loss a zero counts only if its width is under a fifth of its energy, and this one's width is more than that energy. The lowest zero that is sharp, or has little loss, is the plasmon at 9.28 eV.", "Up to 8 eV, the mean ε₂ of the transitions between bands has a local peak of 4.4 at 4.1 eV. For light polarised in the direction in which the crystal conducts best, the ε₂ of the transitions between bands is already over 1 at 0.3 eV, the lowest energy that is looked at, so no onset is given. A clear window, in which it stays under 1 just above the plasmon, is looked for only where the plasmon lies under 5 eV.", "At 633 nm, depending on the polarisation, the reflectance runs from 67 to 75%, a contrast of 8 points.", "Between 0.5 and 5 eV, a small sphere of it in water absorbs with its most prominent peak at 2.68 eV, where its cross-section for each volume is 97 μm² per μm³ and ε is −3.8 + 2.7i for the polarisation that absorbs most. The sphere's plasmon needs ε₁ near −3.5 and a small ε₂.", "From 3.36 eV to 4.48 eV, ε₁ is negative for one polarisation and positive for another, and that is the widest of several such stretches. But to count as hyperbolic it has to be larger in size than ε₂ in both, and no such range is 0.05 eV wide. Within that stretch it comes nearest at 3.68 eV, where ε is −0.73 + 3.3i at 4° from c and 0.89 + 4.2i nearly perpendicular to the bc plane."]}, "run_times": {"this_property": ["r²SCAN single point with independent-particle optics (12 atoms, 168 k-points, 84-point k-mesh for the optics, 224 bands, k·p interpolation between the k-points): 66 s on 16 vCPUs (AMD EPYC)."]}}